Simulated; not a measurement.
{"formula": "Rb6Cl5", "space_group": "C2/m", "property": "relaxed structure and formation energy", "method": {"name": "r²SCAN+rVV10", "program": "dft"}, "notes": ["A learned potential took the relaxation's first steps, and DFT finished it. No distortion of lower symmetry was looked for, except any that an order of spins or orbitals brings, so the crystal may be unstable against one.", "A label such as Rb1 counts that element's sites, in the structure's order.", "The formation energy is relative to bcc Rb and Cl₂ molecules.", "Our list of phases has no other structure of this formula, so none was compared.", "Its gap is called direct or indirect in the zone of the magnetic cell, which is twice as large as the crystal's primitive cell and folds its bands.", "r²SCAN+rVV10 can choose the wrong magnetic order, or give one to a crystal that really has none."], "structure": {"cell": {"a": 8.063, "b": 13.963, "c": 8.063, "beta": 109.5}, "sites": [["Rb", "4i", 0.2481, 0, 0.7521], ["Rb", "8j", 0.2486, 0.1678, 0.2492], ["Cl", "2a", 0, 0, 0], ["Cl", "4g", 0, 0.3329, 0], ["Cl", "4h", 0, 0.1665, 0.5]], "relaxed_in": "r²SCAN+rVV10", "before_relaxation": {"source": "a calculated one from the Alexandria database", "space_group": "C2/m", "cell": {"a": 8.271, "b": 14.321, "c": 8.27, "beta": 109.52}, "sites": [["Rb", "4i", 0.2448, 0, 0.7538], ["Rb", "8j", 0.246, 0.1698, 0.2474], ["Cl", "2a", 0, 0, 0], ["Cl", "4g", 0, 0.3344, 0], ["Cl", "4h", 0, 0.1668, 0.5]]}}, "values": {"formation_energy_eV_per_atom": -2.04, "energy_above_hull_meV_per_atom": 35, "cohesive_energy_eV_per_atom": 3.09, "band_gap_eV": 0.66, "gap_is_direct": false, "least_direct_gap_eV": 0.89, "density_g_per_cm3": 2.68, "volume_Å3_per_atom": 38.9, "magnetic_order": "antiferromagnetic", "kind_of_order_is_decided_in_this_method": true, "net_moment_μB_per_formula_unit": 0.0, "dimensions_of_bonding": 3, "is_polar": false, "nearest_neighbours_Å": {"Rb–Cl": 3.27}, "neighbours": {"Rb1": "5 Cl (1 at 3.27 and 4 at 3.29 Å) [RbCl₅ square pyramid]", "Rb2": "5 Cl (1 at 3.27, 2 at 3.29 and 2 at 3.30 Å) [RbCl₅ square pyramid]", "Cl1": "6 Rb (2 at 3.27 and 4 at 3.30 Å)", "Cl2": "6 Rb (2 at 3.27, 2 at 3.29 and 2 at 3.30 Å)", "Cl3": "6 Rb at 3.29 Å"}, "lowest_mixture_of_other_formulas": [{"formula": "RbCl", "space_group": "Pm-3m", "share_of_atoms": 0.909, "formation_energy_eV_per_atom": -2.282, "structure_is_from": "the Materials Project"}, {"formula": "Rb", "share_of_atoms": 0.091}], "energy_above_that_mixture_meV_per_atom": 35}, "notes_on_the_results": {"notes": ["The hull is built from a list of measured and predicted phases of these elements, in the same method. Most of those were relaxed by a learned potential and then loosely by DFT, which in a few left the potential's cell as it was. Unlike the crystal, the competing phases and elements weren't searched for opposed orders of spins that no one atom holds, which could lower some of them.", "The RbCl in the mixture lies 5 meV per atom below its usual form, which is in space group Fm-3m (COD 9009736).", "Each spin is spread over several atoms or lies between them. The spin density's absolute value adds up to 0.93 μB per formula unit, and the moments within atomic spheres, without their signs, to 0.10. The state that counts as parallel spins has a net moment of 1.00 μB per formula unit."], "on_the_method": {"known_error": "On compounds with a large volume per atom in our tests, it missed measured formation enthalpies by 0.06 eV per atom and volumes by 1.7% on average. Its competing phases and elements may have used any of our builds. Put on one zero, their energies agreed within 0.13 meV per atom in nine of ten, but about one magnetic run in fifty ended in another state."}}, "run_times": {"relaxation_and_ground_state": ["The learned potential PET-MAD, first guess at the structure, which DFT may not use (11 atoms): 11 s on 4 vCPUs (Intel Xeon).", "r²SCAN+rVV10 single point, 10 runs (11 atoms): from 7 s (3×3×3 k-mesh, spin-polarised, light settings) to 29 s (3×3×3 k-mesh, spin-polarised) on 4 vCPUs, summing to 2.1 min.", "r²SCAN+rVV10 single point, 5 runs (22 atoms, spin-polarised, light settings): from 5 s (15 k-points) to 15 s (16 k-points) on 16 vCPUs, summing to 43 s.", "r²SCAN+rVV10 relaxation, 6 runs (11 atoms): from 9 s (96 k-points, 4 steps) to 21 s (96 k-points, spin-polarised, 2 steps) on 16 vCPUs (Intel Xeon), summing to 95 s.", "r²SCAN+rVV10 single point, 22 runs (spin-polarised): from 8 s (11 atoms, 18 k-points, light settings) to 3.5 min (22 atoms, 48 k-points) on 4 vCPUs (Intel Xeon), summing to 15 min.", "r²SCAN+rVV10 single point, 2 runs (22 atoms, 64 k-points, spin-polarised): 45 s to 2.1 min each on 16 vCPUs (Intel Xeon).", "r²SCAN+rVV10 relaxation (22 atoms, 48 k-points, spin-polarised, 2 steps): 1.9 min on 16 vCPUs (Intel Xeon).", "r²SCAN+rVV10 single point with band energies, 2 runs (22 atoms, 48 k-points, spin-polarised): 28 s (bands at 31 k-points) and 1.9 min (bands at 65 k-points) on 16 vCPUs (Intel Xeon).", "Together these used 3.7 vCPU-hours."]}}